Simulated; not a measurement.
{"formula": "Tl5UTe4", "space_group": "C2/m", "property": "relaxed structure and formation energy", "method": {"name": "r²SCAN+rVV10", "program": "dft", "known_error": "On compounds of Pa to Cm in our tests, with or without rVV10, it missed over 50 measured formation enthalpies by 0.07 to 0.08 eV per atom and 147 volumes by 2.2% on average. Its competing phases and elements may have used any of our builds. Put on one zero, their energies agreed within 0.13 meV per atom in nine of ten, but about one magnetic run in fifty ended in another state."}, "notes": ["The values with spin–orbit coupling rest on a further run, with no atom moved and the spins started along c. All the others leave it out. With Pa to Cm we haven't tested the coupling's effect on the formation energy against measurement, and it can differ much between functionals and between programs.", "The hull is built from a list of measured and predicted phases of these elements, in the same method. Most of those were relaxed by a learned potential and then loosely by DFT, which in a few left the potential's cell as it was.", "In our tests the cohesive energies of Th to Cm missed by up to 1 eV per atom.", "Without spin–orbit coupling, which lowers free atoms of Tl, Pb, Bi and Po, the cohesive energy is too high.", "The states at the Fermi level are averaged over about 0.1 eV.", "A label such as Tl1 counts that element's sites, in the structure's order.", "The formation energy is relative to hcp Tl, α-U and trigonal Te.", "Our list of phases has no other structure of this formula, so none was compared.", "A partly filled 5f shell has several states in r²SCAN, and a calculation can end in one that is up to 0.1 eV per atom above the lowest, with another gap and another ranking of the magnetic orders. In our tests, r²SCAN's volumes for metals with moments on uranium ran from 4% too small to 7% too large.", "The moments on uranium are the spins alone, without the orbital moment, which opposes the spin and is usually as large or larger. The real moments on uranium, and their order, may be quite different, and in many such metals they vanish.", "Uranium has no stable isotope, so this crystal is radioactive.", "r²SCAN+rVV10 can give a metal moments that are too large, or that the real one lacks, and can choose the wrong order."], "caution": "Some of these results are doubtful; see the notes after them.", "values": {"formation_energy_eV_per_atom": -0.509, "energy_above_hull_meV_per_atom": 32, "cohesive_energy_eV_per_atom": 3.29, "band_gap_eV": 0.0, "states_at_fermi_level_per_eV_per_atom": 0.18, "unenhanced_sommerfeld_coefficient_mJ_per_K2_per_mol_of_atoms": 0.43, "density_g_per_cm3": 8.55, "volume_Å3_per_atom": 34.36, "magnetic_order": "antiferromagnetic", "kind_of_order_is_decided_in_this_method": true, "net_moment_μB_per_formula_unit": 0.0, "formation_energy_with_spin_orbit_eV_per_atom": -0.454, "band_gap_with_spin_orbit_eV": 0.0, "states_at_fermi_level_with_spin_orbit_per_eV_per_atom": 0.22, "dimensions_of_bonding": 3, "is_polar": false, "nearest_neighbours_Å": {"U–Te": 3.12, "Tl–Te": 3.19, "Tl–Tl": 3.37}, "neighbours": {"Tl1": "4 Tl at 3.37 Å and 4 Te at 3.59 Å [2 more Te at 4.27 Å]", "Tl2": "3 Te (2 at 3.20 and 1 at 3.30 Å) and 2 Tl at 3.39 Å [TlTe₃, with angles of 85 and 91°]", "Tl3": "4 Te (2 at 3.19, 1 at 3.28 and 1 at 3.58 Å) and 2 Tl at 3.37 Å [TlTe₄, all to one side, with angles of 83, 87, 91 and 165°; 1 more Te at 3.85 Å]", "U": "6 Te (2 at 3.12 and 4 at 3.16 Å) [UTe₆ octahedron]", "Te1": "1 U at 3.12 Å and 5 Tl (2 at 3.19, 2 at 3.20 and 1 at 3.28 Å)", "Te2": "2 U at 3.16 Å and 4 Tl (1 at 3.30, 1 at 3.58 and 2 at 3.59 Å)"}, "lowest_mixture_of_other_formulas": [{"formula": "Tl2Te", "space_group": "C2/c", "share_of_atoms": 0.6, "formation_energy_eV_per_atom": -0.342, "structure_is_from": "the Materials Project"}, {"formula": "TlUTe2", "space_group": "R-3m", "share_of_atoms": 0.4, "formation_energy_eV_per_atom": -0.839, "structure_is_from": "OQMD"}], "energy_above_that_mixture_meV_per_atom": 32}, "structure": {"cell": {"a": 18.084, "b": 4.564, "c": 9.093, "beta": 113.69}, "sites": [["Tl", "2a", 0, 0, 0], ["Tl", "4i", 0.2592, 0, 0.3706], ["Tl", "4i", 0.3645, 0, 1.0069], ["U", "2c", 0, 0, 0.5], ["Te", "4i", 0.1702, 0, 0.7836], ["Te", "4i", 0.4405, 0, 0.6671]], "relaxed_in": "r²SCAN+rVV10", "before_relaxation": {"source": "a calculated one from the Alexandria database", "space_group": "C2/m", "cell": {"a": 19.494, "b": 4.566, "c": 9.173, "beta": 116.41}, "sites": [["Tl", "2a", 0, 0, 0], ["Tl", "4i", 0.2815, 0, 0.3942], ["Tl", "4i", 0.3597, 0, 0.9891], ["U", "2c", 0, 0, 0.5], ["Te", "4i", 0.1647, 0, 0.7802], ["Te", "4i", 0.4549, 0, 0.6773]]}}, "notes_on_the_results": {"notes": ["DFT reaches this structure both by itself and after a learned potential has taken the relaxation's first steps. No distortion of lower symmetry was looked for, except any that an order of spins or orbitals brings, so the crystal may be unstable against one.", "Through its 4 Te, Tl1 shares edges with 2 Tl and 2 U, and corners with 8 Tl (Tl–Te–Tl 56 to 123°) and 4 U. Through its 3 Te, Tl2 shares edges with 1 Tl and 2 U, and corners with 9 Tl (Tl–Te–Tl 76 to 179°). Through its 4 Te, Tl3 shares edges with 3 Tl and 2 U, and corners with 9 Tl (Tl–Te–Tl 56 to 179°) and 1 U. Through its 6 Te, U shares edges with 10 Tl and 2 U, and corners with 6 Tl.", "It has no gap, as the valence and conduction bands overlap, by at least 0.60 eV. DFT can miss strong correlation in the 5f bands of uranium, so the real states at the Fermi level may be quite different.", "With spin–orbit coupling it has no gap, as the valence and conduction bands overlap by at least 0.55 eV. Without it there is none, as they overlap by at least 0.60 eV. The two overlaps come from different k-points, so a change in them needn't all be the coupling's."]}, "run_times": {"relaxation_and_ground_state": ["The learned potential PET-OMat, first guess at the structure, which DFT may not use (10 atoms): 9 s on 4 vCPUs (Intel Xeon).", "r²SCAN+rVV10 single point, 2 runs (10 atoms, 24 k-points, spin-polarised): 8.8 to 11 min each on 4 vCPUs.", "r²SCAN+rVV10 single point, 10 runs (spin-polarised, light settings): from 34 s (10 atoms, 160 k-points) to 8.8 min (20 atoms, 72 k-points) on 16 vCPUs (Intel Xeon), summing to 24 min.", "r²SCAN+rVV10 single point (20 atoms, 144 k-points, spin-polarised): 8.7 min on 32 vCPUs (Intel Xeon).", "r²SCAN+rVV10 relaxation, 7 runs (spin-polarised): from 2.6 min (10 atoms, 48 k-points, 6 steps) to 18 min (10 atoms, 108 k-points, 15 steps) on 16 vCPUs, summing to 56 min.", "r²SCAN+rVV10 relaxation, 2 runs (20 atoms, spin-polarised, 3 steps): 9.8 min (54 k-points) and 27 min (144 k-points) on 32 vCPUs (Intel Xeon).", "r²SCAN+rVV10 single point, 5 runs (light settings): from 7 s (10 atoms, 144 k-points) to 74 s (20 atoms, 80 k-points, spin-polarised) on 16 vCPUs (Intel Xeon), summing to 4.5 min.", "r²SCAN+rVV10 single point with band energies, 3 runs (20 atoms, 144 k-points, spin-polarised): from 6.8 min (bands at 30 k-points) to 12 min (bands at 131 k-points) on 16 vCPUs (Intel Xeon), summing to 28 min.", "r²SCAN+rVV10 single point with density of states (20 atoms, 40 k-points, 320-point k-mesh for the density of states, spin-polarised): 7.2 min on 16 vCPUs (Intel Xeon).", "r²SCAN+rVV10+SOC single point with density of states (20 atoms, 40 k-points, 320-point k-mesh for the density of states): 49 min on 16 vCPUs (Intel Xeon).", "r²SCAN+rVV10+SOC single point with band energies (20 atoms, 40 k-points, bands at 11 k-points): 48 min on 16 vCPUs (Intel Xeon).", "Together these used 83 vCPU-hours."]}}